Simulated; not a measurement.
{"material": "amorphous ZrO₂", "defect": "interstitial Br", "method": "These results are calculated by density functional theory, in the hybrid HSE06 unless a key names another functional. The film is modelled by 6 periodic cells, with no surface, which were chosen from 12 for a low energy and a wide gap. First the learned potential PET-MAD-S 1.6 quenched them from the melt at about 70 K/ps, with springs to keep hot anions from pairing. r²SCAN then aged each by keeping whichever of over 100 local disturbances lowered it, and r²SCAN+rVV10 relaxed it to zero stress. Plain r²SCAN then relaxed its atoms once more. Each site is a random hollow of a cell. The film only relaxes about the defect, and isn't melted or annealed with it, so an impurity that was there during growth may be bonded otherwise. The search can move the defect by a bond or more, and to another place at each charge. Our plane-wave PAW DFT code relaxed each charge at fixed volume and spin, first in r²SCAN (500 eV) from distorted starts and from the neighbouring charges' structures, and then in HSE06 (450 eV) from the best of those, at Γ. Spin–orbit coupling and zero-point motion are left out. Charged cells have Kumagai and Oba's correction, and vertical levels that of Gake et al., both in our own code, with the film's dielectric constants from perturbation theory in r²SCAN, at Γ in one to three of its cells.", "known_error": "In our tests, mostly on vacancies, H and main-group guests in oxides and nitrides, a site's thermodynamic level in HSE06 moved by 0.05 eV in VASP at the same structures (root mean square), by 0.2 in a cell four times as large, and by 0.2 with 60% more starts, which moved a mean of six sites by 0.1. Most hardly moved, and a few by 1 eV or more. Those starts moved HSE06's vertical levels by 0.4 eV, and formation energies in both HSE06 and r²SCAN by 0.2, apart from two sites in Si₃N₄. Where we compared them, HSE06's gaps of such cells lay from about 1.5 eV under measured ones (SiO₂ and AlN) to about 1 over (Nb₂O₅), so whether a level near an edge is in a real film's gap isn't settled.", "check_against_measurements": "In HSE06, eleven vertical levels in amorphous oxides were 0.9 eV from measured absorption, photoemission and detrapping energies (root mean square), which misses our bar of 0.6, though an absorption also has the attraction that these leave out. The error in a change was 1.2 eV, against 2.1 for predicting none. HSE06's thermodynamic levels in two silicate glasses failed against redox potentials in melts: under 80% of pairs were in order, and changes were worse than predicting none. A melt compensates each charge and these cells don't, and the errors follow the defect's charge, by about 1 eV for each unit.", "definitions": "A level is the Fermi level at which two relaxed charges are equal in energy, whatever barrier lies between them. A vertical level keeps the atoms of its first charge, and has no attraction between electron and hole. Each method's edges are its own highest filled and lowest empty levels of the same cell with nothing added. They can be tail states, and they and the film's own traps can lie on the miscoordinated atoms that a fast quench leaves. U is the level at which a charge gains an electron less that at which it loses one. It is given only at sites where every carrier is on or beside the defect, so its mean needn't be the difference of the mean levels. A carrier counts as spread if under about half of it lies in a sphere of 15 atoms' volume. So small a cell can't hold a shallow, hydrogen-like state. A state with no unpaired electron is spin-restricted. Each method has its own state of each charge, which is the lowest that it found, except that one with a spread carrier has to be 0.7 eV lower to count, and one with a carrier trapped elsewhere 0.5 eV. Charges that weren't tried can be lower, as the film itself can trap further carriers. A bond is any contact within 0.45 Å of the covalent radii's sum that no third atom bridges at over 80°. Formation energies have the Fermi level at the method's own valence edge, and exchange atoms with solid Br₂. They leave out what the glass itself gained, where undoing the defect shows a gain.", "charges_tried": ["+1", "0", "−1"], "sites": 6, "levels": [{"charges": "+1/0", "above_valence_edge_in_hse06_ev": {"mean": 2.62, "standard_deviation": 0.37, "sites": 6}, "below_conduction_edge_in_hse06_ev": {"mean": 2.59, "standard_deviation": 0.29, "sites": 6}, "above_valence_edge_by_site_in_hse06_ev": [2.59, 3.11, 2.5, 2.28, 3.02, 2.24], "above_valence_edge_where_all_carriers_are_on_or_beside_the_defect_in_hse06_ev": {"mean": 2.63, "standard_deviation": 0.41, "sites": 5}, "above_valence_edge_in_r2scan_ev": {"mean": 1.68, "standard_deviation": 0.38, "sites": 6}, "notes_on_hse06": ["At 1 of the 6 sites a carrier lies mainly on the film's atoms beyond the defect's first neighbours at charge +1 and 0, in a trap that the film has anyway or that the defect made."]}, {"charges": "0/−1", "above_valence_edge_in_hse06_ev": {"mean": 1.41, "standard_deviation": 0.25, "sites": 6}, "below_conduction_edge_in_hse06_ev": {"mean": 3.8, "standard_deviation": 0.29, "sites": 6}, "above_valence_edge_by_site_in_hse06_ev": [1.34, 1.26, 1.5, 1.41, 1.83, 1.1], "above_valence_edge_where_all_carriers_are_on_or_beside_the_defect_in_hse06_ev": {"mean": 1.42, "standard_deviation": 0.27, "sites": 5}, "above_valence_edge_in_r2scan_ev": {"mean": 0.7, "standard_deviation": 0.25, "sites": 6}, "notes_on_hse06": ["At 1 of the 6 sites a carrier lies mainly on the film's atoms beyond the defect's first neighbours at charge 0, in a trap that the film has anyway or that the defect made."]}, {"charges": "+1/−1", "above_valence_edge_in_hse06_ev": {"mean": 2.02, "standard_deviation": 0.26, "sites": 6}, "below_conduction_edge_in_hse06_ev": {"mean": 3.19, "standard_deviation": 0.24, "sites": 6}, "above_valence_edge_by_site_in_hse06_ev": [1.96, 2.18, 2.0, 1.85, 2.42, 1.67], "above_valence_edge_where_all_carriers_are_on_or_beside_the_defect_in_hse06_ev": {"mean": 2.03, "standard_deviation": 0.29, "sites": 5}, "above_valence_edge_in_r2scan_ev": {"mean": 1.19, "standard_deviation": 0.29, "sites": 6}, "notes_on_hse06": ["At 1 of the 6 sites a carrier lies mainly on the film's atoms beyond the defect's first neighbours at charge +1, in a trap that the film has anyway or that the defect made."]}], "vertical_levels": [{"from_charge": "+1", "to_charge": "0", "above_valence_edge_in_hse06_ev": {"mean": 5.02, "standard_deviation": 0.2, "sites": 3}, "below_conduction_edge_in_hse06_ev": {"mean": 0.14, "standard_deviation": 0.05, "sites": 3}, "above_valence_edge_by_site_in_hse06_ev": [null, null, null, 4.78, 5.14, 5.13], "notes_on_hse06": ["At 3 of the 6 sites there is no value, as a carrier lay away from the defect, the orbital nearest the gap wasn't the defect's, the changed state wasn't found on it, or a calculation failed. The mean leaves such sites out."]}, {"from_charge": "0", "to_charge": "+1", "above_valence_edge_in_hse06_ev": {"mean": 0.17, "standard_deviation": 0.59, "sites": 4}, "below_conduction_edge_in_hse06_ev": {"mean": 4.98, "standard_deviation": 0.56, "sites": 4}, "above_valence_edge_by_site_in_hse06_ev": [null, null, -0.21, 0.1, 1.03, -0.23], "notes_on_hse06": ["At 2 of the 6 sites there is no value, as a carrier lay away from the defect, the orbital nearest the gap wasn't the defect's, the changed state wasn't found on it, or a calculation failed. The mean leaves such sites out.", "At 2 of the 6 sites it lies within the valence band."]}, {"from_charge": "0", "to_charge": "−1", "above_valence_edge_in_hse06_ev": {"mean": 3.11, "standard_deviation": 0.56, "sites": 5}, "below_conduction_edge_in_hse06_ev": {"mean": 2.09, "standard_deviation": 0.58, "sites": 5}, "above_valence_edge_by_site_in_hse06_ev": [null, 2.7, 3.12, 3.01, 4.06, 2.66], "notes_on_hse06": ["At 1 of the 6 sites there is no value, as a carrier lay away from the defect, the orbital nearest the gap wasn't the defect's, the changed state wasn't found on it, or a calculation failed. The mean leaves such sites out."]}, {"from_charge": "−1", "to_charge": "0", "above_valence_edge_in_hse06_ev": {"mean": 0.17, "sites": 1}, "below_conduction_edge_in_hse06_ev": {"mean": 4.81, "sites": 1}, "above_valence_edge_by_site_in_hse06_ev": [null, null, null, 0.17, null, null], "notes_on_hse06": ["At 5 of the 6 sites there is no value, as a carrier lay away from the defect, the orbital nearest the gap wasn't the defect's, the changed state wasn't found on it, or a calculation failed. The mean leaves such sites out."]}], "u_by_charge_in_hse06_ev": {"0": {"mean": -1.21, "standard_deviation": 0.38, "sites": 5}}, "states_in_hse06": [{"charge": "+1", "sites_by_where_its_carriers_lie": {"on or beside the defect": 5, "some trapped elsewhere in the film": 1}, "sites_where_it_is_the_lowest_of_the_charges_tried_somewhere_in_the_gap": 6, "sites_by_unpaired_electrons": {"0": 6}, "sites_with_a_new_bond_between_anions": {"Br–O": 5, "O–O": 1}, "the_guests_spin_and_bonds_are_of": "the 5 of these sites with no carrier elsewhere", "bonds_of_the_added_Br": {"O": {"mean_number": 1.8, "mean_length_angstrom": 2.0}, "Zr": {"mean_number": 1.2, "mean_length_angstrom": 2.88}}, "formation_energy_in_r2scan_ev": {"mean": 0.77, "standard_deviation": 0.88, "sites": 6}}, {"charge": "0", "sites_by_where_its_carriers_lie": {"on or beside the defect": 5, "some trapped elsewhere in the film": 1}, "sites_where_it_is_the_lowest_of_the_charges_tried_somewhere_in_the_gap": 0, "sites_by_unpaired_electrons": {"1": 6}, "sites_by_element_with_most_spin": {"O": 6}, "the_guests_spin_and_bonds_are_of": "the 5 of these sites with no carrier elsewhere", "spin_on_the_added_Br_where_the_state_has_unpaired_electrons": {"mean": 0.33, "standard_deviation": 0.08, "sites": 5}, "bonds_of_the_added_Br": {"Zr": {"mean_number": 2.6, "mean_length_angstrom": 2.91}, "O": {"mean_number": 0.4, "mean_length_angstrom": 2.23}}, "formation_energy_in_r2scan_ev": {"mean": 2.44, "standard_deviation": 1.06, "sites": 6}}, {"charge": "−1", "sites_where_it_is_the_lowest_of_the_charges_tried_somewhere_in_the_gap": 6, "sites_by_unpaired_electrons": {"0": 6}, "bonds_of_the_added_Br": {"Zr": {"mean_number": 4.0, "mean_length_angstrom": 2.9}}, "formation_energy_in_r2scan_ev": {"mean": 3.14, "standard_deviation": 1.05, "sites": 6}}], "film": {"cells": 6, "atoms_in_a_cell": {"O": 72, "Zr": 36}, "atoms_of_all_its_cells_by_number_of_bonds_in_r2scan": {"O": {"2": 12, "3": 262, "4": 156, "5": 2}, "Zr": {"5": 6, "6": 79, "7": 109, "8": 21, "9": 1}}, "density_in_r2scan_rvv10_g_per_cm3": 5.51, "static_dielectric_constant_in_r2scan": 21.55, "electronic_dielectric_constant_in_r2scan": 4.72, "gap_in_hse06_ev": 5.21, "gap_in_r2scan_ev": 4.05, "cells_found_to_trap_one_hole_stably_with_nothing_added_in_hse06": "6 of 6", "level_of_that_hole_above_valence_edge_in_hse06_ev": {"mean": 0.97, "standard_deviation": 0.06, "sites": 6}, "cells_found_to_trap_one_electron_stably_with_nothing_added_in_hse06": "6 of 6", "level_of_that_electron_above_valence_edge_in_hse06_ev": {"mean": 4.61, "standard_deviation": 0.12, "sites": 6}}, "run_times": ["a batch of r²SCAN relaxations in our DFT code, 97 runs (108 to 109 atoms): 10 to 561 s each on 16 vCPUs (AMD EPYC).", "a batch of HSE06 relaxations in our DFT code, 32 runs (108 to 109 atoms): 42 to 765 s each on 16 vCPUs (AMD EPYC).", "a batch of HSE06 single points in our DFT code, 5 runs (109 atoms): 34 to 295 s each on 16 vCPUs (AMD EPYC)."]}